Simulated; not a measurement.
{"formula": "CsMoH2Cl8", "space_group": "P-1", "property": "refractive index and optical absorption", "method": {"name": "r²SCAN+U+rVV10 by independent particles, moved to HSE06's gap, without excitons, local fields, phonons or spin–orbit coupling", "program": "dft", "known_error": "We have no test on magnets, and in our tests on 54 other crystals with direct gaps over 1.2 eV, it missed the refractive index measured below the gap by 3% on average."}, "notes": ["In a magnet one shift for all transitions is crude, and those within an ion's own shell, which colour many such crystals, are missing.", "The onsets share the error of HSE06's gap. In our one test on a magnet of a 4d or 5d metal HSE06's gap was about 2 eV wider than the measured one, and in 44 magnetic insulators of 3d metals it missed by 0.7 eV on average.", "The remaining notes are on the crystal's structure and ground state.", "r²SCAN+U+rVV10 can choose the wrong magnetic order, or give one to a crystal that really has none."], "caution": "Some of these results are doubtful; see the notes after them.", "values": {"refractive_index_at_long_wavelengths": 2.05, "electronic_permittivity": 4.19, "refractive_index_at_589_nm": 2.51, "refractive_index_at_589_nm_by_polarisation": {"at 42° from c": 2.42, "at 55° from b": 2.51, "at 41° from a": 2.61}, "birefringence_at_long_wavelengths": 0.129, "birefringence_at_589_nm": 0.195, "abbe_number": null, "onset_of_direct_absorption_at_1_per_μm_eV": 2.01, "onset_above_band_gap_eV": 0.51, "onset_of_direct_absorption_at_10_per_μm_eV": 2.21, "direct_absorption_at_589_nm_per_μm": 6.7, "efficiency_of_an_ideal_solar_cell_0.5_μm_thick_by_direct_absorption_percent": 19.7}, "structure": {"cell": {"a": 6.182, "b": 6.283, "c": 8.813, "alpha": 60.97, "beta": 91.52, "gamma": 81.65}, "sites": [["Cs", "1a", 0, 0, 0], ["Mo", "1b", 0, 0, 0.5], ["H", "2i", 0.3824, 0.4594, 0.7209], ["Cl", "2i", 0.2116, 0.69, 0.4574], ["Cl", "2i", 0.105, 0.3055, 0.2417], ["Cl", "2i", 0.3057, 0.0092, 0.6529], ["Cl", "2i", 0.4475, 0.3341, 0.8882]], "relaxed_in": "r²SCAN+U+rVV10 (U = 2.7 eV on Mo)", "starting_structure": "a calculated one from the Alexandria database"}, "ground_state": {"method": "r²SCAN+U+rVV10", "program": "dft", "energy_above_hull_meV_per_atom": 7, "magnetic_order": "antiferromagnetic"}, "notes_on_the_results": {"notes": ["Every transition is moved up by 0.40 eV, which makes the least direct gap 1.53 eV, as in HSE06. The band gap in HSE06 is 1.50 eV, and without phonons nothing is absorbed between the two.", "The transition across r²SCAN+U+rVV10's least direct gap is forbidden or nearly so: its Kane energy 2|p|²/m is under 0.01 eV. No transition at that point up to 3.0 eV higher has a mean Kane energy of 1 eV.", "Direct absorption that is under 1 per μm, but can still matter in a thick piece, begins at the least direct gap of 1.53 eV.", "Some polarisation reaches 1 per μm at 1.61 eV, but from 1.79 to 1.98 eV none does, and only at 2.13 eV do they all. The first polarisation lies at 14° from a and the last at 40° from c, 85° apart. In between, the strongest absorption falls back to 0.00 per μm, at 1.91 eV.", "Up to 9 eV, the mean ε₂, smoothed by 0.1 eV, has 5 peaks, of which the lowest in energy and the most prominent are 3.1 at 2.8 eV, 1.3 at 4.4 eV, 2.7 at 5.8 eV and 3.5 at 7.3 eV.", "Light of 589 nm lies above the direct gap, so the index there is the real part of a complex one, which we haven't tested and which can change fast with the wavelength. The mean index doesn't rise from 656 nm to 486, where it is 2.32 and 2.29, so it has no Abbe number.", "Sunlight (AM1.5G) offers 29.0 mA/cm² above the band gap of 1.50 eV, of which a film 500 nm thick on a mirror, with no reflection at its front, absorbs 18.0. With only the radiative loss of a perfect absorber with that gap, a film's efficiency would be 19.7%.", "A weaker band lies below the main absorption, and the onset at 1 per μm may be either's.", "The remaining notes are on the crystal's structure and ground state.", "The crystal's relaxation moved far from the starting structure.", "The crystal's strongest bonds, judged by their lengths, formed layers before its relaxation, and now form a three-dimensional network.", "The gap in r²SCAN+U+rVV10 may be too narrow, but a U on Mo or W can also open a gap in a crystal that is really a metal."]}, "run_times": {"this_property": ["HSE06 single point with band energies, 2 runs (24 atoms, 18 k-points, bands at 7 k-points, spin-polarised): 50 to 59 s each on 32 vCPUs (Intel Xeon).", "PBEsol+U single point, 2 runs (24 atoms, 6 k-points, spin-polarised): 12 to 13 s each on 4 vCPUs (Intel Xeon).", "PBEsol+U search for the lowest filling of the orbitals (24 atoms, 6 k-points, spin-polarised, light settings): 1.7 min on 4 vCPUs (Intel Xeon).", "r²SCAN+U+rVV10 single point with independent-particle optics (24 atoms, 72 k-points, 199 bands, k·p interpolation between the k-points, spin-polarised): 2.4 min on 16 vCPUs (Intel Xeon).", "r²SCAN+U+rVV10 single point with independent-particle optics (24 atoms, 72 k-points, 1 k-point for the optics, 46 empty bands, spin-polarised): 98 s on 16 vCPUs (Intel Xeon).", "Together these used 2.2 vCPU-hours."]}}